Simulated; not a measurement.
{"formula": "Hf2CuZn", "space_group": "Amm2", "property": "Bader charges", "method": {"name": "r²SCAN, with Bader's analysis of the density", "program": "our DFT code", "known_error": "In our tests on over 100 crystals, our DFT code's and VASP's mean charges of an element differed by 0.01 e in the median, and by about 0.3 e at most, in perchlorates, where our DFT code's match a calculation with all the electrons."}, "notes": ["Sites are numbered by element in the order of the structure's list, and are given only where an element's atoms differ by 0.05 e or more.", "A Bader charge is not an oxidation state: in a salt it's usually smaller, and in an alloy it also counts how the atoms share the space.", "Our own script averages the atoms' charges, and gives any maximum of the density on a bond between two like atoms of a non-metal or metalloid to those atoms.", "Electrons between the atoms, as in an electride, count as an atom's unless the density has a maximum there.", "The values leave out spin–orbit coupling."], "structure": {"cell": {"a": 4.083, "b": 3.291, "c": 10.417}, "sites": [["Hf", "2a", 0, 0, 0], ["Hf", "2b", 0.5, 0, 0.3168], ["Cu", "2a", 0, 0, 0.7296], ["Zn", "2b", 0.5, 0, 0.5894]], "relaxed_in": "r²SCAN", "starting_structure": "a calculated one from the Alexandria database"}, "values": {"mean_charges_e": {"Hf": 1.2, "Cu": -1.27, "Zn": -1.14}, "charges_of_unlike_sites_e": {"Hf1": 1.18, "Hf2": 1.23}, "mean_basin_volumes_Å3": {"Hf": 16.6, "Cu": 18.4, "Zn": 18.5}}, "ground_state": {"method": "r²SCAN", "program": "our DFT code", "energy_above_hull_meV_per_atom": 59, "magnetic_order": "none"}, "run_times": {"this_property": ["Our DFT code, r²SCAN single point with Bader charges (4 atoms, 3,072 k-points): 2.5 min on 4 vCPUs (Intel Xeon)."]}}